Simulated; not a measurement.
{"formula": "Cd4SeS3", "space_group": "R3m", "property": "point defect", "of": {"defect": "interstitial Se"}, "method": {"name": "r²SCAN+rVV10 supercell at one k-point, searched from several starting structures in PBEsol, corrected for its size, and set against HSE06's band edges", "program": "VASP 6.6.1, with our DFT code for the band edges and the permittivity, and pydefect 0.10.1 for the correction", "known_error": "This sort of defect wasn't checked systematically, but donors' levels deeper than 0.1 eV were 0.4 eV from measured ones on average, and anion vacancies' 0.6 eV; formation energies were 0.5 eV off for Schottky and Frenkel pairs, nearly all in halides, and a like calculation of neutral oxygen vacancies was 0.8 eV off."}, "notes": ["Charges from +2 to −2 were calculated, in a supercell of 56 atoms whose images lie 11.1 Å apart. There, at one mean-value k-point, away from Γ, VASP relaxed 43 defect structures with PBEsol, and then, with r²SCAN+rVV10, the best at each charge that the defect held. A relaxation stops, often at its first step in the second functional, once it is predicted to gain under 4 meV more in the first or 8 meV in the second, and that gain is counted. One that runs out of steps may have up to 50 meV left. The size correction (after Kumagai and Oba) uses a static permittivity of 9.2.", "The remaining notes are on the crystal's structure and ground state.", "The gap in r²SCAN+rVV10 is typically 20 to 30% too narrow, by our tests."], "caution": "Some of these results are doubtful; see the notes after them.", "structure": {"cell": {"a": 4.179, "c": 40.993}, "sites": [["Cd", "3a", 0, 0, 0], ["Cd", "3a", 0, 0, 0.2447], ["Cd", "3a", 0, 0, 0.4964], ["Cd", "3a", 0, 0, 0.7481], ["Se", "3a", 0, 0, 0.3091], ["S", "3a", 0, 0, 0.0617], ["S", "3a", 0, 0, 0.5582], ["S", "3a", 0, 0, 0.8099]], "relaxed_in": "r²SCAN+rVV10", "starting_structure": "a calculated one from the Alexandria database"}, "values": {"host_band_gap_eV": 1.71, "stable_charges": [2, 1, 0], "transition_levels": [{"charges": "+2/+1", "above_valence_band_eV": 0.06, "below_conduction_band_eV": 1.66}, {"charges": "+1/0", "above_valence_band_eV": 0.21, "below_conduction_band_eV": 1.5}], "formation_energy_with_fermi_level_at_valence_band_top_eV": {"+2": 1.32, "+1": 1.38, "0": 1.59}, "formation_energy_with_fermi_level_in_mid_gap_eV": 1.59, "growth_for_these_energies": {"favours_the_defect": "most", "chemical_potentials_from_elements_at_0_K_eV": {"Se": 0.0}, "in_equilibrium_with": ["the phases into which the crystal would decompose, in its place", "elemental Se"]}, "opposite_growth": {"chemical_potentials_from_elements_at_0_K_eV": {"Se": -1.45}, "in_equilibrium_with": ["the phases into which the crystal would decompose, in its place", "elemental Cd", "solid CdS from the Materials Project"], "adds_to_formation_energy_eV": 1.45}, "unpaired_electrons": {"+2": 0, "+1": 1, "0": 0}}, "ground_state": {"method": "r²SCAN+rVV10", "program": "our DFT code", "energy_above_hull_meV_per_atom": 7, "magnetic_order": "none"}, "notes_on_the_results": {"notes": ["Aligned by the mean electrostatic potential, HSE06's valence-band top lies 0.31 eV below r²SCAN+rVV10's, and its conduction-band bottom 0.26 eV above r²SCAN+rVV10's, whose gap is 1.15 eV with the supercell's settings. Unless it is said below, a deep level stays put while those edges move, so its depth changes by that edge's shift.", "At a charge of 0, it has 4 Cd at 2.61 to 2.64 Å, and one S atom has moved 3.7 Å away from it. At a charge of +1, with one unpaired electron and 65% of the atoms' spin on one Se and one S, it has 4 Cd at 2.62 Å, and one S atom has moved 3.6 Å away from it. At a charge of +2, it has 3 Se at 2.50 to 2.62 Å and 3 Cd at 2.83 to 2.92 Å.", "These energies put the crystal 7 meV per atom above its competing phases of other formulas, which is within the functional's error, so it is taken as level with them, which narrows the chemical potentials' range or fixes them.", "At a charge of +1 the defect can capture an electron from the conduction-band bottom, which frees 1.50 eV. Its luminescence isn't settled, since the runs of the two charges have the added atom or a neighbour in quite different places, which may be other forms, or only other sites of the same kind, so these numbers are only for information. The atoms then move, and give 0.74 eV to phonons, so the emission peaks at 0.76 eV. Of that relaxation, 0.16 eV is the correction for the cell's size, mostly for the ions' polarisation beyond it. The motion and its forces are only those within the cell. By the forces that set off that motion, the phonons' mean energy is 16 meV, and so the Huang–Rhys factor is 47. That makes the band 0.26 eV wide at half its height in the cold, and 0.47 eV at 300 K. The two states' parabolas cross 0.19 eV up, which is the classical barrier to capture without light. Any error in HSE06's gap passes into these energies. The atoms' path between the two charges isn't known, so the phonons' energy, the Huang–Rhys factor and the barrier can't be trusted. In our tests in GaN, this method's emission peaks were 0.15 to 0.9 eV too low.", "That near the valence-band top, and at so high a charge, (+2/+1) may not lie in the gap at all, given the error of the correction for the cell's size. At charges of +2, 0 and −2, eleven of the structures began with this Se exchanged with a nearby S. Low-lying results were relaxed at neighbouring charges too. The promising ones were relaxed with r²SCAN+rVV10 too, and were to count only where they lay over 0.05 eV below the best other structure. In VASP's runs with r²SCAN+rVV10, those led to a lower structure than the rest of the search did, by 0.16 eV at +1, 0.12 eV at 0 and 0.55 eV at −2. At +1, 0 and −2 this Se has taken the place of one S, and lies 0.04 to 0.35 Å from that site. So the defect is there really Se on S's site, with an interstitial S 3.30 to 3.65 Å away. At +1 that S has 1 Se at 2.17 Å and 1 Cd at 2.55 Å. At 0 that S is bonded to one of the host's S, at 2.08 Å. No barrier between the forms was calculated, so a higher one may persist, with other levels. Not every stable charge has that form, and a level between two forms holds only in equilibrium, since the atoms have to change places. At −1 a structure with this Se on S's site and one with it as an ordinary interstitial are about equally low, so which of them the defect takes is uncertain. Once this Se has the site of one S, and that atom lies about 4.5 Å away or more, the two are taken as separate defects, and aren't counted here. Those may together cost less.", "Where this defect's charge is +1 or −2, an atom has left its site, or a carrier lies some way off, so the defect has no clear centre. The size correction's point charge is then put at whichever of several places, among the defect's parts, makes the correction largest. One point charge describes so extended a defect only roughly, so those energies and their levels are less sure.", "With the Fermi level at the valence-band top, the formation energy is 4.36 eV at a charge of −1 and 6.25 eV at −2. By these runs those charges are never stable, and in a larger cell the defect may not keep them.", "The level (+2/+1) lies inside r²SCAN's own valence band, and would leave the gap if it moved with that edge to HSE06's. The level (+1/0) lies inside r²SCAN's own valence band, and would leave the gap if it moved with that edge to HSE06's. The charge +1 is stable by only 0.08 eV, which is within this method's error, so it may not be stable at all. Each charge's spin was chosen in PBEsol, at a k-point that splits degenerate levels, so a higher one may be the true one. Only its likeliest places were calculated, so a lower one may have been missed. Only the nearest neighbours are listed, so longer bonds may be left out.", "The remaining notes are on the crystal's structure and ground state.", "Another structure of this formula, one from Alexandria in space group Pmn2_1, lies 5 meV per atom below the crystal."]}, "run_times": {"this_property": ["Our DFT code, r²SCAN single point, 2 runs (8 atoms): 6 s (64 k-points) and 13 s (196 k-points) on 4 vCPUs (AMD EPYC).", "Our DFT code, r²SCAN single point with band energies, 3 runs (8 atoms): from 8 s (64 k-points, bands at 7 k-points) to 15 s (64 k-points, bands at 41 k-points) on 4 vCPUs (AMD EPYC), summing to 33 s.", "Our DFT code, HSE06 single point (8 atoms, 100 k-points): 40 s on 16 vCPUs (AMD EPYC).", "Our DFT code, r²SCAN DFPT Γ-point phonons, permittivity and Born charges with their ground state (8 atoms, 128 k-points, 432-point k-mesh for the density and further k-points of its own for the field's response): 83 s on 16 vCPUs (AMD EPYC).", "pydefect, finite-size charge corrections, 38 runs: 2 to 6 s each on 4 vCPUs, summing to 1.7 min.", "Its runs, timed or not, include those on the perfect crystal, and any on an element, but not those behind its hull of competing phases."]}}